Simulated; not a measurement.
{"material": "ScNi2Ga", "structure_type": "space group Fm-3m", "space_group": "Fm-3m (225)", "method": "Plane-wave PAW DFT, on a perfect, fully ordered crystal. r²SCAN, PBEsol and RPBE each relaxed it at 0 K within its space group, and searched its primitive cell for a lower electronic or magnetic state. Each keeps its own lattice. The main method is r²SCAN, whose lattice and moments any further method takes, with no such search. Spin–orbit coupling is left out unless it's named. Each film or square line is a flawless single crystal at 295 K, with the bulk's bands, and with walls that are assumed to scatter every electron diffusely. Grain boundaries, liners, surface states and confinement are left out, so the narrowest widths only show that model's limit. It's solved in the relaxation-time approximation, in which each state takes the transport time of the nearest patch of the Fermi surface in the bulk's full Boltzmann solution for scattering by phonons. A mean is over 192 evenly spread orientations, as for long grains in series.", "lab_check": "This model passed its lab check on elemental metals' films. With diffuse faces the main method differed from 16 measured rises in resistivity of thin single-crystal films, of 6 elemental metals and nearly all from one laboratory, by 39% on average (12 too low), where our limit for passing is 50%, and gave about half of the one magnet's. It differed from 12 less certain values by a factor of 1.5 on average. An earlier study of this model missed a stricter limit on more films. Lines are unchecked. No compound has a firm check.", "conventional_cell_by_method": {"r²SCAN": {"a_A": 5.987}, "PBEsol": {"a_A": 5.9588}, "RPBE": {"a_A": 6.1123}}, "primitive_cell_in_r²SCAN": {"vectors_A": [[0.0, 2.9935, 2.9935], [2.9935, 0.0, 2.9935], [2.9935, 2.9935, 0.0]], "fractional_sites": [["Sc", 0.0, 0.0, 0.0], ["Ni", 0.25, 0.25, 0.25], ["Ni", 0.75, 0.75, 0.75], ["Ga", 0.5, 0.5, 0.5]]}, "largest_difference_from_a_fuller_solution_on_the_Cartesian_axes_at_5_to_20_nm_percent": {"r²SCAN": 0.6, "PBEsol": 0.6, "RPBE": 0.5}, "widths_nm": [2, 3, 4, 5, 7, 10, 15, 20, 30, 50], "mean_resistivity_uohm_cm": {"r²SCAN": {"bulk": 21.7, "film": [46.0, 38.0, 33.9, 31.4, 28.5, 26.3, 24.7, 23.9, 23.1, 22.5], "line": [69.8, 53.6, 45.4, 40.5, 34.9, 30.7, 27.5, 26.0, 24.5, 23.3]}, "PBEsol": {"bulk": 19.4, "film": [43.2, 35.3, 31.3, 28.8, 26.0, 23.9, 22.3, 21.5, 20.7, 20.2], "line": [66.7, 50.7, 42.6, 37.7, 32.2, 28.2, 25.0, 23.5, 22.1, 21.0]}, "RPBE": {"bulk": 21.2, "film": [45.4, 37.4, 33.3, 30.8, 27.9, 25.7, 24.1, 23.3, 22.5, 22.0], "line": [69.6, 53.2, 44.9, 40.0, 34.3, 30.1, 27.0, 25.4, 23.9, 22.8]}}, "least_and_most_of_the_orientations_tried_in_r²SCAN_uohm_cm": {"film": {"5 nm": [27.1, 35.9], "10 nm": [24.5, 28.3], "20 nm": [23.1, 24.7]}, "line": {"5 nm": [32.1, 43.9], "10 nm": [27.0, 32.2], "20 nm": [24.4, 26.7]}}, "by_top_face_in_r²SCAN_uohm_cm": {"(001), with the current along [110]": {"film": {"5 nm": 27.6, "10 nm": 24.6, "20 nm": 23.1}, "line": {"5 nm": 41.8, "10 nm": 31.2, "20 nm": 26.1}}, "(001), with the current at right angles to [110]": {"film": {"5 nm": 27.6, "10 nm": 24.6, "20 nm": 23.1}, "line": {"5 nm": 41.8, "10 nm": 31.2, "20 nm": 26.1}}, "(110), with the current along [1-10]": {"film": {"5 nm": 35.9, "10 nm": 28.3, "20 nm": 24.7}, "line": {"5 nm": 41.8, "10 nm": 31.2, "20 nm": 26.1}}, "(110), with the current at right angles to [1-10]": {"film": {"5 nm": 27.1, "10 nm": 24.5, "20 nm": 23.1}, "line": {"5 nm": 32.1, "10 nm": 27.0, "20 nm": 24.4}}, "(111), with the current along [10-1]": {"film": {"5 nm": 34.2, "10 nm": 27.5, "20 nm": 24.3}, "line": {"5 nm": 42.5, "10 nm": 31.6, "20 nm": 26.4}}, "(111), with the current at right angles to [10-1]": {"film": {"5 nm": 34.2, "10 nm": 27.5, "20 nm": 24.3}, "line": {"5 nm": 41.3, "10 nm": 31.1, "20 nm": 26.2}}}, "mean_resistivity_of_a_10_nm_line": {"range_across_methods_as_percent_of_their_mean": 8.7, "over_copper's_in_the_same_functional": {"r²SCAN": 3.78, "PBEsol": 3.51, "RPBE": 3.47}}, "mean_resistivity_of_a_5_nm_line": {"range_across_methods_as_percent_of_their_mean": 6.9, "over_copper's_in_the_same_functional": {"r²SCAN": 2.79, "PBEsol": 2.63, "RPBE": 2.59}}, "run_times": ["r²SCAN relaxation of the crystal, with a search for lower electronic states, in the DFT code (4 atoms): 34 s on 32 vCPUs (AMD EPYC).", "PBEsol relaxation of the crystal, with a search for lower electronic states, in the DFT code (4 atoms): 18 s on 32 vCPUs (AMD EPYC).", "RPBE relaxation of the crystal, with a search for lower electronic states, in the DFT code (4 atoms): 17 s on 32 vCPUs (AMD EPYC).", "r²SCAN phonons and phonon-limited resistivity, in the DFT code (4 atoms): 83 s on one H100.", "PBEsol phonons and phonon-limited resistivity, in the DFT code (4 atoms): 61 s on one H100.", "RPBE phonons and phonon-limited resistivity, in the DFT code (4 atoms): 42 s on one H100."]}